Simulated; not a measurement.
{"formula": "CaCoCuGe2", "space_group": "I-4m2", "property": "Bader charges", "method": {"name": "r²SCAN, with Bader's analysis of the density", "program": "our DFT code", "known_error": "In our tests on over 100 crystals, our DFT code's and VASP's mean charges of an element differed by 0.01 e in the median, and by about 0.3 e at most, in perchlorates, where our DFT code's match a calculation with all the electrons."}, "notes": ["A Bader charge is not an oxidation state: in a salt it's usually smaller, and in an alloy it also counts how the atoms share the space.", "Our own script averages the atoms' charges, and gives any maximum of the density on a bond between two like atoms of a non-metal or metalloid to those atoms.", "Electrons between the atoms, as in an electride, count as an atom's unless the density has a maximum there.", "The remaining notes are on the crystal's structure and ground state.", "r²SCAN puts the magnetic metals Cr, Fe and Co too low in energy beside many of their compounds, so one that has been made can seem unstable, most of all where that element is among its competing phases.", "r²SCAN can give a metal moments that are too large, or that the real one lacks, and can choose the wrong order."], "values": {"mean_charges_e": {"Ca": 1.4, "Co": -0.08, "Cu": -0.18, "Ge": -0.57}, "mean_basin_volumes_Å3": {"Ca": 13.3, "Co": 14.8, "Cu": 14.7, "Ge": 20.8}}, "structure": {"cell": {"a": 4.063, "c": 10.227}, "sites": [["Ca", "2a", 0, 0, 0], ["Co", "2c", 0, 0.5, 0.25], ["Cu", "2d", 0, 0.5, 0.75], ["Ge", "4e", 0, 0, 0.3741]], "relaxed_in": "r²SCAN", "starting_structure": "a calculated one from the Alexandria database"}, "ground_state": {"method": "r²SCAN", "program": "our DFT code", "energy_above_hull_meV_per_atom": 24, "magnetic_order": "antiferromagnetic"}, "run_times": {"this_property": ["Our DFT code, r²SCAN single point with Bader charges (10 atoms, 576 k-points, spin-polarised): 90 s on 16 vCPUs (AMD EPYC)."]}}